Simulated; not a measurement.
{"formula": "Cs2GeF6", "space_group": "Fm-3m", "property": "relaxed structure and formation energy", "method": {"name": "r²SCAN", "program": "dft", "known_error": "On oxides and halides in our tests, it missed measured formation enthalpies by 0.07 eV per atom and volumes by 1% on average. Its competing phases and elements may have used one too. Put on one zero, their energies agreed within 0.13 meV per atom in nine of ten, but about one magnetic run in fifty ended in another state."}, "notes": ["A learned potential took the relaxation's first steps, and DFT finished it. No distortion of lower symmetry was looked for, except any that an order of spins or orbitals brings, so the crystal may be unstable against one.", "The hull is built from a list of measured and predicted phases of these elements, in the same method. Most of those were relaxed by a learned potential and then loosely by DFT, which in a few left the potential's cell as it was.", "The formation energy is relative to bcc Cs, diamond Ge and F₂ molecules.", "The gap of a halide in r²SCAN is typically 25 to 35% too narrow, by our tests."], "values": {"formation_energy_eV_per_atom": -3.017, "energy_above_hull_meV_per_atom": 0, "cohesive_energy_eV_per_atom": 4.19, "band_gap_eV": 7.37, "gap_is_direct": true, "least_direct_gap_eV": 7.37, "density_g_per_cm3": 4.15, "volume_Å3_per_atom": 20.09, "magnetic_order": "none", "dimensions_of_bonding": 3, "is_polar": false, "nearest_neighbours_Å": {"Ge–F": 1.81, "Cs–F": 3.2}, "neighbours": {"Cs": "12 F at 3.20 Å [distorted CsF₁₂ cuboctahedron]", "Ge": "6 F at 1.81 Å [GeF₆ octahedron]", "F": "1 Ge at 1.81 Å and 4 Cs at 3.20 Å"}, "shortest_distances_of_other_pairs_Å": {"Cs–Ge": 3.89}, "lowest_mixture_of_other_formulas": [{"formula": "Cs3GeF7", "space_group": "P4/mbm", "share_of_atoms": 0.611, "formation_energy_eV_per_atom": -2.994, "structure_is_from": "the Materials Project"}, {"formula": "CsGeF5", "space_group": "Pmc2_1", "share_of_atoms": 0.389, "formation_energy_eV_per_atom": -2.886, "structure_is_by_analogy": true}], "energy_above_that_mixture_meV_per_atom": -65}, "measured": ["Measured at an unlisted temperature: a = 8.990 Å (Zeitschrift für Physikalische Chemie, Abteilung B: Chemie der Elementarprozesse, Aufbau der Materie 31, 292, 1936; COD 1010286). Cells that old were often given in kX units, and so may be 0.2% too short. The relaxed volume is 0.4% smaller. In the measured cell, the relaxed fractional coordinates put every atom within 0.02 Å of its measured place.", "The measured highest Raman-active phonon that isn't an LO mode is 614 cm⁻¹, by Raman scattering, on a powder (Butucelba, thesis, 1971).", "Measured: density 4.1 g/cm³ (I1_1).", "Measured: density 4.1 g/cm³ (298 K).", "Measured: volume 20.18 Å³/atom (diffraction)."], "structure": {"cell": {"a": 8.977}, "sites": [["Cs", "8c", 0.25, 0.25, 0.25], ["Ge", "4a", 0, 0, 0], ["F", "24e", 0.2013, 0, 0]], "relaxed_in": "r²SCAN", "before_relaxation": {"source": "a measured one from the Crystallography Open Database", "space_group": "Fm-3m", "cell": {"a": 8.99}, "sites": [["Cs", "8c", 0.25, 0.25, 0.25], ["Ge", "4a", 0, 0, 0], ["F", "24e", 0.2, 0, 0]]}}, "notes_on_the_results": {"notes": ["Another structure of this formula, one built by analogy with a form of Rb₂GeF₆, in space group P6_3mc, lies 3 meV per atom above the crystal, which counts as a tie, and its volume is about 5% smaller.", "The relaxed crystal is itself among the listed phases, one from the Materials Project, and the Materials Project or the COD lists a sample in its space group.", "No moments survive from a start with parallel spins.", "The band gap is direct, at Γ."]}, "run_times": {"relaxation_and_ground_state": ["r²SCAN single point, 2 runs (9 atoms): 7 s (6×6×6 k-mesh) and 9 s (4×4×4 k-mesh, spin-polarised) on 4 vCPUs (AMD EPYC).", "r²SCAN relaxation (9 atoms, 4×4×4 k-mesh, 2 steps): 5 s on 4 vCPUs (AMD EPYC).", "r²SCAN single point with band energies, 2 runs (9 atoms, 4×4×4 k-mesh): 4 s (bands at 2 k-points) and 7 s (bands at 32 k-points) on 4 vCPUs (AMD EPYC).", "Together these used 2.1 vCPU-minutes."]}}